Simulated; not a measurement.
{"formula": "Sr3PtAu", "space_group": "P2_1/c", "property": "electric field gradients and quadrupole couplings", "method": {"name": "r²SCAN", "program": "dft", "known_error": "These runs use's own PAW data, which differ from the ground state's."}, "notes": ["The gradients are for atoms at rest. Vzz is the tensor's principal value of largest size. A coupling is the size of eQVzz/h, for the isotope's tabulated quadrupole moment Q (Stone, IAEA, INDC(NDS)-0833, 2021). A site's number counts its element's sites in the structure's order.", "Spin–orbit coupling is left out, which can move the gradients at and beside Pt and Au. In our tests it moved some heavy elements' by next to nothing, and Bi's in Bi₂Se₃ by over half.", "We haven't compared a gradient at Pt with measurement, so the known error doesn't cover it."], "caution": "Some of these results are doubtful; see the notes after them.", "structure": {"cell": {"a": 9.625, "b": 7.818, "c": 9.155, "beta": 107.42}, "sites": [["Sr", "4e", 0.0444, 0.007, 0.2143], ["Sr", "4e", 0.2822, 0.655, 0.1104], ["Sr", "4e", 0.3479, 0.1891, 0.0208], ["Pt", "4e", 0.0506, 0.1704, 0.5174], ["Au", "4e", 0.4056, 0.5297, 0.8362]], "relaxed_in": "r²SCAN", "starting_structure": "a calculated one from the Alexandria database"}, "values": {"sites": {"Sr1": {"Vzz_1e21_V_per_m2": 4.6, "asymmetry": 0.43, "isotope": "87Sr", "quadrupole_coupling_size_MHz": 33.9, "highest_NQR_line_MHz": 5.57}, "Sr2": {"Vzz_1e21_V_per_m2": 3.94, "asymmetry": 0.85, "isotope": "87Sr", "quadrupole_coupling_size_MHz": 29.1, "highest_NQR_line_MHz": 4.55}, "Sr3": {"Vzz_1e21_V_per_m2": 3.14, "asymmetry": 0.58, "isotope": "87Sr", "quadrupole_coupling_size_MHz": 23.1, "highest_NQR_line_MHz": 3.75}, "Pt": {"Vzz_1e21_V_per_m2": -16.4, "asymmetry": 0.49}, "Au": {"Vzz_1e21_V_per_m2": -11.5, "asymmetry": 0.45, "Vzz_axis": "at 15° to its shortest bond (to Au)", "isotope": "197Au", "quadrupole_coupling_size_MHz": 153, "highest_NQR_line_MHz": 78.8}}}, "ground_state": {"method": "r²SCAN", "program": "dft", "energy_above_hull_meV_per_atom": 16, "magnetic_order": "none"}, "notes_on_the_results": {"notes": ["By Löwdin's projections in the DFT code, Au's d orbitals hold 9.71 electrons, and dxy + dx²−y² − (dxz + dyz)/2 − dz² is 0.00, with z along the axis of Vzz. These counts move charge from anions to cations, so they compare only between sites with like neighbours, and to about 0.03 electron. A positive imbalance makes Vzz more positive, but uneven p orbitals, which aren't counted, often outweigh it.", "The gradient at Pt is what is left of large parts that cancel.", "The gradient at Au is less sure than the known error says. Those of linear gold(I) were 11 to 38% too small, and those of square-planar gold(III) up to 1.9 mm/s off, most of all where the measured one is near zero.", "At Sr1, Sr2, Sr3 and Pt, a coarser mesh of k-points may change the gradient by up to a quarter, or by 0.04 × 10²¹ V/m² where it is small.", "Where the asymmetry is near 1, Vzz's sign and axis say little."]}, "run_times": {"this_property": ["r²SCAN single point with electric field gradients (20 atoms, 280 k-points): 77 s on 16 vCPUs (Intel Xeon).", "r²SCAN single point with electric field gradients on a coarser k-mesh as a check (20 atoms, 150 k-points): 3.8 min on 4 vCPUs (Intel Xeon).", "r²SCAN single point (20 atoms, 150 k-points): 73 s on 16 vCPUs (Intel Xeon).", "Together these used 55 vCPU-minutes."]}}